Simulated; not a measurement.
{"formula": "HoPtF7", "space_group": "P2_1/c", "property": "orbital make-up of the electronic states", "method": {"name": "r²SCAN, with Löwdin's projections of the states", "program": "our DFT code", "known_error": "In our tests on 61 crystals, our DFT code and VASP agreed within 0.05 eV on a centre and 1 point on a share nine times in ten, but another choice of orbitals often changes a share by 10 to 60% of itself, and typically moves a centre by 0.1 eV, or by 0.3 for an early metal's d and 0.7 for a metal's p."}, "notes": ["Our DFT code projects the states on free atoms' orbitals, made orthogonal by Löwdin's method, and our own script averages over energy, so counts and shares are approximate.", "A shell's centre is the mean energy of the middle 80% of its filled states, over all its element's atoms, and its marks are the means around their 10% and 90% points. Its count includes its share of the bonds, so a formally empty shell has one too.", "What a shell has below the lowest energy that is counted, as in the 2s bands of N, O and F, is left out, so its count can be short.", "Energies are from the valence-band top, and states are counted down to −12 eV. A shell may have gaps between its marks, so its centre is a mean and needn't be a level. Weight in a distant band can pull a mark far out, and the centre too.", "The shares of the highest filled and the lowest empty state are means over any states that are degenerate with them. Those within 0.3 eV can differ, since a flatter band nearby can outweigh that state.", "The rest of the states lies in shells that aren't named, such as most elements' outer s, or in no orbital, as between the atoms. Most metals' empty p shells aren't projected on, so their neighbours' counts and shares take in part of that weight.", "The d shell of Ho is wide enough to take in part of the neighbours' states, so its weight in the filled states can be too high.", "These states are calculated without spin–orbit coupling, which would split Pt 5d.", "The remaining notes are on the crystal's structure and ground state.", "Ho is calculated as trivalent, with its 4f electrons held in the core, so their moment and levels are left out. Its PAW file is pslibrary's, regenerated with an added f projector that was set by agreement with VASP.", "The gap in r²SCAN is usually too narrow, but the 4f levels that are left out, above all Pr's and Tb's, can really lie inside a wide gap, and make the real one narrower still.", "With spin–orbit coupling a gap in r²SCAN is usually too narrow, so it needn't be nearer the real one than the gap without.", "The ground state's values with spin–orbit coupling are our DFT code's without it, plus the changes that VASP finds in r²SCAN, since our DFT code can't add it with our PAW files that hold 4f electrons in the core."], "caution": "The crystal's structure or ground state is in some doubt; see the notes after the results.", "structure": {"cell": {"a": 8.734, "b": 5.421, "c": 11.801, "beta": 117.66}, "sites": [["Ho", "4e", 0.1863, 0.239, 0.2641], ["Pt", "4e", 0.2716, 0.742, 0.0424], ["F", "4e", 0.0218, 0.746, 0.949], ["F", "4e", 0.0337, 0.5933, 0.7316], ["F", "4e", 0.2551, 0.5537, 0.1759], ["F", "4e", 0.2749, 0.0629, 0.4572], ["F", "4e", 0.276, 0.0385, 0.1354], ["F", "4e", 0.294, 0.5634, 0.4132], ["F", "4e", 0.4787, 0.2257, 0.3601]], "relaxed_in": "r²SCAN", "starting_structure": "a calculated one from the Materials Project"}, "values": {"filled_shells": {"Ho 5d": {"electrons_per_atom": 0.9, "centre_eV": -4.05, "lower_mark_eV": -6.3, "upper_mark_eV": -2.1}, "Pt 5d": {"electrons_per_atom": 7.3, "centre_eV": -3.23, "lower_mark_eV": -6.7, "upper_mark_eV": -0.2}, "F 2p": {"electrons_per_atom": 5.5, "centre_eV": -3.38, "lower_mark_eV": -5.9, "upper_mark_eV": -1.5}}, "shares_within_0.3_eV_of_the_valence_band_top_percent": {"Pt 5d": 51, "F 2p": 48, "the rest": 1}, "shares_within_0.3_eV_of_the_conduction_band_bottom_percent": {"Pt 5d": 56, "F 2p": 35, "Ho 5d": 3, "the rest": 7}, "shares_of_the_highest_filled_state_percent": {"F 2p": 51, "Pt 5d": 48, "the rest": 1}, "shares_of_the_lowest_empty_state_percent": {"Pt 5d": 57, "F 2p": 31, "Ho 5d": 3, "the rest": 9}}, "ground_state": {"method": "r²SCAN", "program": "our DFT code", "energy_above_hull_meV_per_atom": 0, "magnetic_order_without_4f_moments": "none"}, "notes_on_the_results": {"notes": ["The remaining notes are on the crystal's structure and ground state.", "The ground state's band edges weren't searched for again with spin–orbit coupling, so its gap with that may be too wide."]}, "run_times": {"this_property": ["Our DFT code, r²SCAN single point with density of states (36 atoms, 45 k-points, 420-point k-mesh for the density of states): 95 s on 16 vCPUs (AMD EPYC)."]}}